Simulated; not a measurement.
{"material": "amorphous Si₅₅Ge₁₉Nb₁₅Ga₁₁ oxide", "nominal_atomic_percent": {"Ga": 3.64, "Ge": 6.29, "Nb": 4.97, "O": 66.89, "Si": 18.21}, "how_its_cells_were_made": "The learned potential PET-MAD-S 1.6 cooled 6 melts of about 98 atoms (starting temperature 3600 to 4300 K) at 80 to 95 K/ps, with its pressure corrected to DFT's, to 45% of their starting temperature, and then to 300 K in a few ps. VASP, in r²SCAN+rVV10 without spin, then relaxed each glass's atoms and volume at 0 K. Springs kept the hot anions from pairing. So fast a quench leaves more disorder than a real glass has, and the composition may really crystallise or unmix.", "cells": 6, "density": {"method": "The volume that VASP's r²SCAN+rVV10 gave after the learned potential's quench.", "known_error": "It was 4% from the measured density (root mean square) in 45 oxide glasses and dense films.", "g_per_cm3": 3.01}, "thermal_conductivity": {"method": "Calculated by the harmonic theory of Allen and Feldman, in r²SCAN+rVV10 without spin, by our plane-wave PAW DFT code. That relaxed each cell's atoms again at its volume, to 0.003 eV/Å, and found its force constants by perturbation theory, at 500 eV and Γ. They were interpolated to 4×4×4 wavevectors, with the long-ranged forces of the Born charges. A mode's diffusivity sums its couplings to the others by the heat flux, and we gave that sum's delta function a Gaussian's standard deviation of 1.3 to 1.4 meV, which is four spacings of the lower half of the modes. The modes have Bose–Einstein statistics, and the structure is frozen at every temperature. Anharmonicity, the long free paths of sound waves, any electrons' heat and a film's interfaces are left out.", "known_error": "It usually reads low, and it failed its check on films. For about 55 bulk oxide glasses at room temperature, it gave a median 0.8 of the measured value, and 0.65 to 1.1 for eight in ten. About a quarter of those were measured as diffusivities, which we multiplied by our own heat capacities. For 19 oxide and nitride films the median was 0.8 too, but that range was 0.5 to 1.6, and it predicted the changes between one laboratory's films no better than assuming none. In–Zn and In–Ga–Zn oxides read 0.45 to 0.75, and no oxide of Hf or Zr could be checked. Other temperatures are nearly unchecked, and the cold values can be much lower still, as Si₃N₄'s was at 100 K.", "numerical_tests": "In tests on three to fourteen oxide cells each, other k-points, a higher cutoff or HSE06 moved the value at 300 K by under 2%. Twice the atoms moved Al₂O₃'s by 2%, and SiO₂'s by −1 ± 8%. VASP's force constants, with our own sum, agreed within 3% in two cells.", "cautions": ["Some of these results are doubtful; see the notes after them."], "at_300_k_w_per_m_k": 0.671, "its_standard_error_over_the_cells": 0.02, "by_cell_at_300_k_w_per_m_k": {"1": 0.62, "2": 0.672, "3": 0.64, "4": 0.653, "5": 0.711, "6": 0.728}, "thermal_diffusivity_at_300_k_mm2_per_s": 0.379, "by_temperature_w_per_m_k": {"100 K": 0.391, "150 K": 0.507, "200 K": 0.58, "250 K": 0.632, "300 K": 0.671, "400 K": 0.725, "500 K": 0.759, "600 K": 0.782}, "notes_on_the_results": {"cautions": ["In cell 1, some interpolated modes away from Γ are imaginary, and are left out."]}}, "minimum_thermal_conductivity": {"method": "Cahill and Pohl's formula, for comparison, with the speeds of sound from Voigt's averages of VASP's r²SCAN+rVV10 elastic constants. For those a learned potential proposed how the ions follow a strain.", "known_error": "For about 75 oxides and nitrides, the value at 300 K was a median 1.0 times the measured one, and 0.7 to 1.6 for eight in ten. Such cells' Young's moduli average about a fifth under the measured ones, so the speeds are probably a tenth low.", "longitudinal_and_transverse_speeds_km_per_s": [4.66, 2.74], "at_300_k_w_per_m_k": 0.84, "at_high_temperature_w_per_m_k": 0.92}, "thermodynamics": {"method": "Our harmonic sums over the same r²SCAN+rVV10 modes of our DFT code, at constant volume.", "known_error": "They weren't checked against measurements. They leave out anharmonicity, expansion, the glass transition and the configurational entropy.", "heat_capacity_j_per_g_k": {"100 K": 0.236, "150 K": 0.353, "200 K": 0.448, "250 K": 0.525, "300 K": 0.588, "400 K": 0.681, "500 K": 0.743, "600 K": 0.784}, "vibrational_entropy_at_300_k_j_per_k_and_mole_of_atoms": 16.8, "zero_point_energy_mev_per_atom": 91.3}, "vibrations": {"method": "Our sums over the same harmonic r²SCAN+rVV10 modes and Allen–Feldman diffusivities of our DFT code, with the cells pooled. A participation ratio is 1 where all atoms share a mode's energy equally.", "known_error": "They weren't checked against measurements. In four cells of various glasses, VASP's wavenumbers agreed within about 5 cm⁻¹ (root mean square). So small a cell describes the lowest band poorly, and overstates a localised mode's participation ratio.", "columns": ["per cent of the modes", "their mean diffusivity in mm²/s", "per cent of the conductivity at 300 K", "their mean participation ratio at Γ", "per cent of the infrared intensity at Γ, by the Born charges of every cell"], "by_wavenumber_per_cm": {"0 to 100": [8.5, 0.74, 25.3, 0.4, 0.2], "100 to 200": [14.0, 0.573, 31.3, 0.44, 1.1], "200 to 300": [14.4, 0.39, 20.4, 0.43, 4.0], "300 to 400": [12.6, 0.25, 10.3, 0.4, 6.9], "400 to 500": [9.2, 0.171, 4.5, 0.31, 6.4], "500 to 600": [7.1, 0.152, 2.6, 0.25, 5.4], "600 to 700": [6.5, 0.12, 1.5, 0.2, 5.3], "700 to 800": [5.8, 0.123, 1.1, 0.16, 11.1], "800 to 900": [4.6, 0.129, 0.7, 0.11, 11.2], "900 to 1000": [5.6, 0.138, 0.7, 0.13, 21.0], "1000 to 1100": [6.7, 0.219, 1.0, 0.17, 18.2], "1100 to 1200": [4.1, 0.226, 0.5, 0.11, 8.2], "1200 to 1300": [0.7, 0.089, 0.0, 0.04, 1.1]}}, "dielectric_response": {"method": "Perturbation theory in r²SCAN+rVV10 by our DFT code, on a shifted 2×2×2 mesh, with the ions' part from the harmonic modes at Γ. One soft mode can dominate that part in a cell, so these are medians over every cell.", "known_error": "These weren't themselves checked against measurements. In 356 oxide cells both constants were a median 2% above those of a method in VASP, whose static constant erred by about 25% against measured oxides. That one was 1.6 to 1.8 times too high for five of nine films with much La or Zr, and only 0.4 to 0.6 of the four highest measured constants, those of Nb₂O₅, SrTa₂O₆, LaLuO₃ and a bismuth borate.", "electronic_dielectric_constant": 2.58, "static_dielectric_constant": 5.79, "mean_born_charges_e": {"Ga": 2.73, "Ge": 3.36, "Nb": 4.79, "O": -1.74, "Si": 3.39}}, "run_times": ["r²SCAN+rVV10 relaxation, perturbation theory with a field and Allen–Feldman sums in our DFT code, 6 runs (96 to 103 atoms): 411 to 664 s each on 16 vCPUs (AMD EPYC)."]}